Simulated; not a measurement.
{"formula": "TiIrAs", "space_group": "F-43m", "property": "lattice thermal conductivity", "of": {"temperature_K": 600}, "method": {"name": "the phonons' Boltzmann equation with three-phonon, four-phonon and isotope scattering, and wave-like tunnelling between branches, on forces from r²SCAN", "program": "The DFT code, phono3py 4.13 and FourPhonon 1.3, with our own scripts for the force constants", "known_error": "In our test of r²SCAN near 300 K on 44 crystals that are bonded in three dimensions, it lay typically 13% above single crystals' measured values and 50% above polycrystals', and one in ten was off by a factor of 2."}, "notes": ["The conductivity is a mean over directions, for the perfect lattice as it is at 0 K, whether or not that survives to this temperature.", "The force constants were fitted to the forces in 78 randomly displaced supercells, with Born charges found by perturbation theory with r²SCAN.", "The strongest bonds set the cubic forces' share, which says little of a loosely held atom.", "The carriers' medians are weighted by the heat that each mode carries, and that of the free path needn't be the product of the other two. These medians follow whichever modes still carry the heat, so more scattering can raise them.", "Branches are counted from the lowest at each wavevector.", "The phonons' mesh has 4,913 wavevectors, and a listed mode's share of the heat is that of all its equivalent wavevectors together. The modes nearest Γ also stand for the longer waves that the mesh misses, so their shares, and those of the lowest frequencies, depend on the mesh.", "Tunnelling between branches is in the conductivity, and is left out of the shares of the heat and of the medians.", "The grains' walls are taken to scatter every phonon.", "The crystal is taken as perfectly ordered, and any mixing of its elements on one kind of site, as in a solid solution, would usually lower the conductivity, and greatly if their masses differ widely.", "Wavevectors q are in the reciprocal axes of the conventional cell.", "The values leave out spin–orbit coupling.", "The remaining notes are on the crystal's structure and ground state.", "The gap in r²SCAN is typically 20 to 30% too narrow, by our tests.", "With spin–orbit coupling a gap in r²SCAN is usually too narrow, so it needn't be nearer the real one than the gap without."], "structure": {"cell": {"a": 5.901}, "sites": [["Ti", "4a", 0, 0, 0], ["Ir", "4c", 0.25, 0.25, 0.25], ["As", "4b", 0.5, 0.5, 0.5]], "relaxed_in": "r²SCAN", "starting_structure": "a calculated one from the Open Quantum Materials Database"}, "values": {"conductivity_W_per_m_K": 12, "isotopically_pure_conductivity_W_per_m_K": 12, "conductivity_in_100_nm_grains_W_per_m_K": 7.4, "frequency_below_which_heat_is_carried_in_100_nm_grains_cm-1": {"50%": 88, "90%": 152}, "percent_of_heat_by_the_lowest_three_branches_in_100_nm_grains": 91, "lattice_thermal_diffusivity_mm2_per_s": 5.0, "isochoric_heat_capacity_MJ_per_m3_K": 2.37, "heat_carriers": {"median_free_path_nm": 40, "median_speed_km_per_s": 2.5, "median_lifetime_ps": 13, "percent_of_heat_capacity_that_carries_half_the_heat": 2.0}, "frequency_below_which_heat_is_carried_cm-1": {"50%": 73, "90%": 139}, "percent_of_heat_by_frequency_cm-1": {"0 to 20": 7, "20 to 40": 20, "40 to 60": 16, "60 to 80": 14, "80 to 100": 17, "100 to 120": 9, "120 to 140": 8, "140 to 160": 4, "160 to 180": 1, "over 180": 5}, "percent_of_heat_by_branch": {"1": 28, "2": 29, "3": 38, "4": 2, "5": 0, "6": 1, "7 to 9": 2}, "modes_that_carry_the_most_heat": [{"branch": 3, "at": "q = (1/17, 1/17, 1/17)", "equivalent_wavevectors": 8, "frequency_cm-1": 31, "speed_km_per_s": 5.3, "lifetime_ps": 98, "percent_of_heat": 5.6}, {"branch": 3, "at": "q = (2/17, 0, 0)", "equivalent_wavevectors": 6, "frequency_cm-1": 33, "speed_km_per_s": 4.9, "lifetime_ps": 95, "percent_of_heat": 3.2}, {"branch": 3, "at": "q = (3/17, 1/17, 1/17)", "equivalent_wavevectors": 24, "frequency_cm-1": 56, "speed_km_per_s": 4.9, "lifetime_ps": 26, "percent_of_heat": 2.6}, {"branch": 1, "at": "q = (1/17, 1/17, 1/17)", "equivalent_wavevectors": 8, "frequency_cm-1": 14, "speed_km_per_s": 2.5, "lifetime_ps": 190, "percent_of_heat": 2.3}, {"branch": 2, "at": "q = (1/17, 1/17, 1/17)", "equivalent_wavevectors": 8, "frequency_cm-1": 14, "speed_km_per_s": 2.5, "lifetime_ps": 190, "percent_of_heat": 2.3}, {"branch": 1, "at": "q = (2/17, 2/17, 0)", "equivalent_wavevectors": 12, "frequency_cm-1": 21, "speed_km_per_s": 2.2, "lifetime_ps": 190, "percent_of_heat": 2.1}, {"branch": 3, "at": "q = (2/17, 2/17, 0)", "equivalent_wavevectors": 12, "frequency_cm-1": 49, "speed_km_per_s": 5.0, "lifetime_ps": 30, "percent_of_heat": 1.8}, {"branch": 1, "at": "q = (3/17, 1/17, 1/17)", "equivalent_wavevectors": 24, "frequency_cm-1": 28, "speed_km_per_s": 2.7, "lifetime_ps": 55, "percent_of_heat": 1.7}], "heat_capacity_weighted_anharmonic_linewidth_percent_of_frequency": 0.89, "cubic_forces_at_classical_thermal_displacements_percent_of_harmonic": 19, "four_phonon_percent_of_heat_carrying_phonons_scattering": 5, "tunnelling_percent_of_conductivity": 1}, "ground_state": {"method": "r²SCAN", "program": "dft", "energy_above_hull_meV_per_atom": 0, "magnetic_order": "none"}, "notes_on_the_results": {"notes": ["The conductivity would be 7% higher without four-phonon scattering, and 4% lower in the relaxation-time approximation.", "Our own correction for the longest sound waves, which phono3py's mesh samples poorly, gives 8% of the conductivity.", "By the fitted force constants, the lowest optical mode at Γ is 200 cm⁻¹, with 72% of its kinetic energy on As and 28% on Ir; and the lowest mode of the waves that double the cell, at L, is 92 cm⁻¹, moving the atoms mostly across the wavevector, with 80% of its kinetic energy on Ir and 13% on As. A mode can be low because its atoms are heavy, so these shares needn't show which atom is held most loosely.", "A separate calculation of its harmonic spectrum, by frozen waves, found no imaginary mode at its own wavevectors."]}, "run_times": {"this_property": ["Drawing of randomly displaced supercells: 1 s on 4 vCPUs (AMD EPYC).", "r²SCAN single point, 78 runs: from 15 s (18 atoms, 18 k-points) to 42 s (30 atoms, 18 k-points) on 4 vCPUs (AMD EPYC), summing to 35 min.", "r²SCAN single point, 4 runs (30 atoms): from 20 s (36 k-points) to 27 s (48 k-points) on 16 vCPUs (AMD EPYC), summing to 91 s.", "r²SCAN DFPT permittivity and Born charges with their ground state (3 atoms, 432 k-points, further k-points of its own for the field's response): 12 s on 4 vCPUs (AMD EPYC).", "phono3py and FourPhonon, phonon Boltzmann transport with three-phonon scattering and randomly sampled four-phonon processes, after a fit of force constants to given forces (3 atoms, 4,913 three-phonon q-points): 88 s on 16 vCPUs (AMD EPYC).", "Together these used 3.1 vCPU-hours."]}}